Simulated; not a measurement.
{"formula": "Sr0.75Ba0.25Bi2Ta2O9", "space_group": "I4/mmm", "property": "random alloy", "of": {"alloy": "Sr1-xBaxBi2Ta2O9", "x": 0.25}, "method": {"name": "r²SCAN on a special quasirandom cell of 112 atoms, at 0 K and without the entropy of mixing; the gap is HSE06's without spin–orbit coupling, self-consistent on one k-point, plus what a dense mesh adds in the end members, and with degenerate band edges averaged", "program": "The DFT code, and icet 4.0 for the arrangement", "known_error": "In our tests on 25 oxides of early transition metals to which it gave 2 to 4 eV, HSE06 missed the measured gap, mostly an edge of absorption, by 0.4 eV on average, and was usually too wide."}, "notes": ["The gap with spin–orbit coupling is HSE06's, less the 0.38 eV that the coupling takes from the end members' gaps in r²SCAN, in proportion.", "In our tests two codes' mixing energies differed by up to 1.3 meV per atom, which here would be 0.10 eV in the interaction parameter.", "The cell holds only 2 Ba atoms, so it is a rough stand-in for a random alloy.", "The distances are means over each shared site's 12 nearest atoms in the structure that is given, and leave out any bond that the cell has formed since.", "Coordinates of k are in the reciprocal axes of the conventional cell."], "caution": "Some of these results are doubtful; see the notes after them.", "values": {"band_gap_eV": 3.72, "band_gap_with_spin_orbit_eV": 3.34, "gap_type": "indirect", "valence_top_at": "zone-boundary point k = (0.5, 0, 0.5)", "conduction_bottom_at": "Γ", "least_direct_gap_eV": 4.2, "gaps_to_the_conduction_edge_at_other_points_eV": {"zone-boundary point k = (0, 0, 1)": 3.75}, "bowing_at_this_x_eV": null, "end_members_gaps_in_this_structure_eV": {"SrBi2Ta2O9": 3.59, "BaBi2Ta2O9": 3.53}, "mixing_energy_meV_per_atom": -18.5, "interaction_parameter_eV_per_shared_site": -1.381, "formation_energy_eV_per_atom": -2.593, "density_g_per_cm3": 8.71, "volume_Å3_per_atom": 13.95, "volume_above_vegards_law_percent": 3.3, "mean_lengths_of_the_given_structures_bonds_Å": {"Sr–O": 2.76, "Ba–O": 2.8}}, "structure": {"cell": {"a": 3.939, "c": 25.165}, "sites": [[{"Sr": 0.75, "Ba": 0.25}, "2a", 0, 0, 0], ["Bi", "4e", 0, 0, 0.2001], ["Ta", "4e", 0, 0, 0.4161], ["O", "2b", 0, 0, 0.5], ["O", "4d", 0, 0.5, 0.25], ["O", "4e", 0, 0, 0.3425], ["O", "8g", 0, 0.5, 0.0764]], "relaxed_in": "r²SCAN", "starting_structure": "one between the relaxed SrBi2Ta2O9 and BaBi2Ta2O9, both begun in the structure of SrBi2Ta2O9, which is a calculated one from the Materials Project"}, "ground_state": {"method": "r²SCAN", "program": "dft", "energy_above_hull_meV_per_atom": 2}, "notes_on_the_results": {"notes": ["The cell didn't keep the structure that is given, since the atoms of one kind of site moved 0.44 Å together, so its values are those of a distorted form.", "The gap lies 0.1 eV above the line between the end members', which may come from a distortion that they weren't free to make, or from so small a cell's lack of the clusters that would narrow it.", "The bowing has no value, since the cell left the end members' symmetry. Taken as they stand, the gaps would give −0.54 eV.", "That figure is of the gap from zone-boundary point k = (0.5, 0, 0.5) to Γ, which is 3.60 eV in SrBi2Ta2O9 and 3.68 in BaBi2Ta2O9.", "By a learned potential, SrBi2Ta2O9 would distort in this structure and gain 20 meV per atom. Its energy and volume leave that out, while the alloy's cell was free to distort, so the mixing energy may be too low, and the departure from Vegard's law may be the distortion's.", "By a learned potential, BaBi2Ta2O9 would distort in this structure and gain 16 meV per atom. Its energy and volume leave that out, while the alloy's cell was free to distort, so the mixing energy may be too low, and the departure from Vegard's law may be the distortion's.", "Among measured and predicted phases the hull is of SrBi2Ta2O9 (Cmc2_1) and BaBi2Ta2O9 (Cmc2_1), and lies 20 meV per atom below the end members in this structure, from which the mixing energy is taken.", "The structure is the supercell's average, in SrBi2Ta2O9's symmetry, and the atoms lie up to 0.48 Å from its sites. A learned potential took the relaxation's first steps, and DFT finished it.", "The formation energy is relative to bcc Ba, fcc Sr (ferromagnetic in r²SCAN, unlike the real metal; the moments lower that metal by about 8 meV per Sr atom), rhombohedral Bi, bcc Ta and O₂ molecules."]}, "run_times": {"this_property": ["r²SCAN single point, 2 runs (14 atoms, 49 k-points): 9 s (spin-polarised) and 9 s on 4 vCPUs (Intel Xeon).", "r²SCAN relaxation, 2 runs (14 atoms): 13 s (200 k-points, 2 steps) and 22 s (49 k-points, 8 steps) on 4 vCPUs (Intel Xeon).", "r²SCAN single point with band energies (14 atoms, 49 k-points, bands at 48 k-points): 3 s on one H100 GPU.", "r²SCAN single point with band energies (14 atoms, 49 k-points, bands at 10 k-points): 7 s on 4 vCPUs (Intel Xeon Platinum 8488C).", "r²SCAN+SOC single point with band energies (14 atoms, 49 k-points, bands at 8 k-points): 17 s on 4 vCPUs (Intel Xeon 6975P-C).", "r²SCAN+SOC single point with band energies (14 atoms, 49 k-points, with a search for the band edges over many further k-points): 3 s on one H100 GPU.", "The learned potential PET-MAD, first guess at the structure, which DFT may not use (14 atoms): 17 s on 4 vCPUs (AMD EPYC).", "r²SCAN single point, 3 runs (14 atoms): from 6 s (49 k-points, spin-polarised) to 10 s (64 k-points) on 4 vCPUs (AMD EPYC), summing to 26 s.", "r²SCAN relaxation (14 atoms, 49 k-points, 8 steps): 10 s on 4 vCPUs (AMD EPYC).", "r²SCAN relaxation, 2 runs: 7 s (14 atoms, 200 k-points, 2 steps) and 74 s (112 atoms, 2×2×2 k-mesh, 6 steps) on 16 vCPUs (AMD EPYC).", "r²SCAN single point with band energies, 4 runs (14 atoms): from 5 s (49 k-points, bands at 11 k-points) to 10 s (49 k-points, bands at 44 k-points) on 4 vCPUs (AMD EPYC), summing to 27 s.", "r²SCAN single point with band energies (112 atoms, 1 k-point, bands at 6 k-points): 31 s on 16 vCPUs (AMD EPYC).", "The learned potential PET-MAD, relaxations of the shaken end members, with the choice of their supercell (112 atoms): 4.9 min on 4 vCPUs (AMD EPYC).", "HSE06 single point with band energies, 4 runs (14 atoms, bands at 4 k-points): from 12 s (49 k-points) to 17 s (8 k-points) on 16 vCPUs (AMD EPYC), summing to 60 s.", "icet and the learned potential PET-MAD, search for a special quasirandom structure, and its relaxation to start DFT from (112 atoms): 2.7 min on 4 vCPUs (AMD EPYC).", "r²SCAN+SOC single point with band energies, 2 runs (14 atoms, 8 k-points, bands at 4 k-points): 16 s each on 4 vCPUs (AMD EPYC).", "HSE06 single point with unfolded bands (112 atoms, 1 k-point, bands at 4 k-points): 47 min on 16 vCPUs (AMD EPYC).", "Together these used 14 vCPU-hours and 6 s of an H100.", "Of these, the runs added for a random alloy's supercell (methods run: r²SCAN, a learned potential, HSE06, r²SCAN+SOC) used 14 vCPU-hours and 3 s of an H100.", "A calculation may also rest on runs that weren't added for it.", "Its runs, timed or not, include those on its pure end members."]}}